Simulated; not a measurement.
{"step": "Ir(hfac)(CO)2* → Ir(CO)2* + hfac*", "covered_by": "B*, 4 in the cell, or 2.2 a nm²", "abbreviations": {"hfac": "hexafluoroacetylacetonate, C5HO2F6"}, "face": "Ir(211)", "about": "Part of a network of reactions for the thermal atomic layer deposition of Ir on itself. The slab was cut from the crystal at rev-vdW-DF2's lattice (a = 3.859 Å), and is 8.5 Å thick, with its lowest 50% of atoms held. It has (111) terraces three atoms wide, between (100) steps. In rev-vdW-DF2's tests of this slab with Cl, CO and an adatom, a finer k-mesh than the energies' moved an energy of adsorption by up to 0.008 eV (0.4%), a wider cell (where the site was the same) by 0.009 eV (0.5%), and more held layers by 0.02 eV (1.2%), where the percentages are of those energies' mean size.", "method": "Plane-wave PAW DFT in our DFT code. rev-vdW-DF2 made the structures and vibrations, from starts that learned potentials proposed, and r²SCAN+rVV10, optB88-vdW and RPBE are single points on those structures. optB88-vdW is close kin to rev-vdW-DF2, so their agreement shows little. RPBE has no dispersion, so it binds large fragments too weakly, to the slab and to each other. A star marks what is adsorbed. Energies are electronic, with no zero-point energy unless they say so. PET-MAD ran with D3 dispersion. The slab is Ir120, with its lowest 60 atoms held, in a cell of 1.82 nm² by 27.5 Å, with a dipole correction. Its k-mesh is 2×2 shifted for structures and 2×2 shifted for energies, which are extrapolated from a Gaussian smearing of 0.2 eV. Each energy had a search for lower electronic states. rev-vdW-DF2's also tested for a magnet, and the other methods have spin only where it found one. In a bond or a structure the slab's atoms are marked (s) and the layer's (l), and z is from the slab's highest atom under the layer alone. Atoms count as bonded within 1.22 times the sum of their covalent radii plus 0.1 Å, and hollows of different stacking aren't told apart. Wavenumbers are with the slab held still, so by the reduced mass the stretch of a bond to one of its atoms is too low, by up to about half where that atom is much the lighter. The layer is held still too, so the stretch of a heavy atom's bond to one of its light atoms can be several times too low. The layer serves as the surface. Its atoms stay near their places in the lowest arrangement found in which all touch the slab, and none of the slab's moves by over about 1.8 Å. Each energy is taken against that layer alone. Whatever the equation names is added to the whole layer. Whether such a layer would form, or last at a process's temperature, isn't tested here. Each reactant and product is at its lowest found, in a cell of its own with the whole layer.", "the_layer_alone_in_rev-vdW-DF2": {"copies_by_their_bonds": {"B to 4 Ir": 4}}, "search": "The learned potential PET-MAD began 32 scans, and refined the lowest. DFT tried 1 of its lowest paths, and a lower one may exist. Moves between sites are taken to be faster than the step.", "known_errors": ["Against 15 barriers of small molecules on Ru, Rh, Ir and NiAl, derived from measurements (three are those of functionals that match molecular beams, one of them RPBE), the mean absolute error was 0.41 eV (46% of the mean size) in rev-vdW-DF2, 0.50 (55%) in r²SCAN+rVV10, 0.35 (39%) in optB88-vdW and 0.16 (18%) in RPBE. On average rev-vdW-DF2 put the 7 from the gas 0.56 eV (77%) too low, the 5 splittings on the surface 0.29 eV (31%) too low and the 3 recombinations 0.28 eV (22%) too high. In rev-vdW-DF2, 29 differences between them of over 0.2 eV (0.87 on average) were 58% off, and 86% had the right sign. So rev-vdW-DF2 missed our pass mark (0.2 eV and 25%, with differences under 50% off and 85% right in sign). RPBE met it. Trends between faces are barely tested. No measured case had a halogen, a precursor or a large ligand, or was on Mo or a silicide.", "In all 26 whole reactions that were checked against tabulated enthalpies (of metal halides, carbonyls and RuO₄), all four methods put the way from the gaseous precursor to the film too far uphill, by a mean 1.6 to 1.9 eV a molecule (47% to 57% of the mean size). Their spread doesn't show this error, and how it's shared among the steps is unknown.", "That check is of clean faces. Among spectators only two values were checked, water's binding among O on Ru and CO's barrier to burning among O on Rh (with 0.44 of a layer, against the measured 0.5), and the mean absolute error was 0.18 eV (20% of the mean size) in rev-vdW-DF2, 0.33 (37%) in r²SCAN+rVV10, 0.18 (21%) in optB88-vdW and 0.27 (30%) in RPBE. These are too few for a pass.", "A lower arrangement may exist. A fragment that is no step's reactant has seldom had such a start.", "Of 161 random states and tops on covered faces, a search twice as long from another seed found one lower by over 0.1 eV for 29 (18%), by 1.12 eV at most, and only a higher one for 25. It found one for 1 of the 2 that had none.", "In 14 random cases with no spin in the narrower cells, VASP's r²SCAN+rVV10 gave the saddles' heights over their two ends within 0.008 eV of this program's on average (1.0% of their mean size), and 0.04 eV at worst."], "outcome": "The top is a saddle that was converged on DFT's forces, with a negative curvature along its mode. DFT relaxations from its two sides gave the structures before and after it. Those could stop at 0.05 eV/Å, so either may be a shelf and no true minimum. It's the highest point of a path of several stages, not all of which DFT followed.", "top_above_the_reactants_eV": {"covered": {"rev-vdW-DF2": 0.85, "r²SCAN+rVV10": 0.81, "optB88-vdW": 0.92, "RPBE": 1.27, "range": "0.46 eV, 48% of their mean size (0.11 eV without RPBE)"}, "clean": {"rev-vdW-DF2": 0.31, "r²SCAN+rVV10": 0.34, "optB88-vdW": 0.26, "RPBE": 0.08}}, "top_above_the_free_molecule_eV": {"covered": {"rev-vdW-DF2": -2.5, "r²SCAN+rVV10": -3.08, "optB88-vdW": -2.49, "RPBE": -0.36, "range": "2.72 eV, 129% of their mean size (0.59 eV without RPBE)", "signs": "agree"}, "clean": {"rev-vdW-DF2": -3.9, "r²SCAN+rVV10": -4.67, "optB88-vdW": -3.86, "RPBE": -1.57}}, "rise_of_the_top_from_the_clean_face_eV": {"rev-vdW-DF2": 1.4, "r²SCAN+rVV10": 1.59, "optB88-vdW": 1.37, "RPBE": 1.21, "range": "0.38 eV, 27% of their mean size (0.22 eV without RPBE)", "signs": "agree"}, "rates": {"about": "By transition-state theory, at kT/h over the highest in free energy of the top and the two sides, with no tunnelling, diffusion or count of equivalent paths. Where two fragments meet, a constant is per site, and is to be multiplied by both coverages. The adsorbate's atoms vibrate harmonically on a rigid slab, with imaginary modes and those under 50 cm⁻¹ raised to that, which understates the entropy of what is loosely bound. They leave out the layer's own vibrations and the entropy of its arrangements. The products apart have no energy here, so no rise to them is counted.", "°C": [200, 300, 400], "forward": {"rev-vdW-DF2_zero_point_change_to_the_top_eV": -0.07, "rev-vdW-DF2_prefactor_over_the_top_at_300_°C_per_s": "8.2e+12", "log10_rate_constant_per_s": {"rev-vdW-DF2": [4.6, 6.1, 7.1], "r²SCAN+rVV10": [5.0, 6.4, 7.4], "optB88-vdW": [3.8, 5.4, 6.6], "RPBE": [0.1, 2.4, 4.0], "range": [4.9, 4.0, 3.4], "range_without_RPBE": [1.2, 1.0, 0.8]}}, "from_the_gas": {"about": "Of an ideal gas that is trapped at every collision, and then either leaves or takes this step, on 15 sites a nm².", "collisions_per_site_and_s_at_10_Pa": [3800.0, 3400.0, 3200.0], "log10_chance_per_collision": {"rev-vdW-DF2": [0.0, 0.0, 0.0], "r²SCAN+rVV10": [0.0, 0.0, 0.0], "optB88-vdW": [0.0, 0.0, 0.0], "RPBE": [-1.8, -2.5, -2.9], "range": [1.8, 2.5, 2.9], "range_without_RPBE": [0.0, 0.0, 0.0]}}}, "in_rev-vdW-DF2": {"apart": {"Ir(hfac)(CO)2*": "Ir to 1 B and 2 Ir; C to 1 Ir (×2)"}, "along_the_path": {"before": {"eV_against_the_top_on_the_structures_mesh": -0.66, "parting_Ir1–O6_Å": 2.09, "bonded": "Ir to 3 Ir; C to 1 Ir (×3); O to 1 Ir"}, "top": {"eV_against_the_top_on_the_structures_mesh": 0.0, "parting_Ir1–O6_Å": 3.45, "bonded": "Ir to 2 Ir; C to 1 Ir (×3); O to 1 Ir (×2)"}, "after": {"eV_against_the_top_on_the_structures_mesh": -0.7, "parting_Ir1–O6_Å": 4.19, "bonded": "Ir to 3 Ir; C to 1 Ir (×3); O to 1 Ir (×2)"}}, "at_the_top": {"bonds_to_the_slab_Å": {"Ir1–Ir(s)": [2.55, 2.71], "C2–Ir(s)": [2.03], "O6–Ir(s)": [2.16], "C8–Ir(s)": [2.14], "C10–Ir(s)": [2.14], "O11–Ir(s)": [2.02]}, "own_bonds_Å": {"Ir1–C2": 1.98, "C2–O3": 1.18, "Ir1–C4": 1.86, "C4–O5": 1.16, "O6–C7": 1.25, "C7–C8": 1.45, "C8–C10": 1.49, "C10–O11": 1.35, "C10–C12": 1.54, "C12–F13": 1.35, "C12–F14": 1.35, "C12–F15": 1.35, "C7–C16": 1.55, "C16–F17": 1.36, "C16–F18": 1.35, "C16–F19": 1.33}, "bader_charge_e": -0.82, "bader_charges_e": {"Ir1": 0.29, "C2": 0.81, "O3": -1.05, "C4": 0.91, "O5": -1.08, "O6": -1.04, "C7": 0.9, "C8": -0.11, "C10": 0.58, "O11": -0.97, "C12": 1.78, "F13": -0.63, "F14": -0.61, "F15": -0.63, "C16": 1.79, "F17": -0.61, "F18": -0.61, "F19": -0.62}, "work_function_eV": {"the_layer_alone": 5.61, "with_it": 5.84}, "wavenumbers_cm-1": "50i 17 25 29 41 45 53 55 60 68 77 104 130 147 157 179 214 216 221 245 294 350 358 379 381 394 426 448 451 473 478 495 508 516 549 575 618 673 691 718 787 826 910 1006 1059 1075 1086 1118 1144 1167 1194 1224 1348 1536 1795 1964 3049", "structure_Å": "Ir1 0.00 0.00 1.70; C2 1.76 -0.82 2.07; O3 2.27 -1.24 3.05; C4 -1.37 -0.70 2.74; O5 -2.19 -1.24 3.36; O6 -1.47 3.10 1.36; C7 -1.00 3.88 2.21; C8 0.21 4.67 2.12; H9 0.20 5.57 2.74; C10 1.54 4.02 2.03; O11 1.69 2.68 1.98; C12 2.68 4.66 2.84; F13 3.88 4.35 2.31; F14 2.65 4.18 4.11; F15 2.58 6.01 2.91; C16 -1.85 4.04 3.50; F17 -2.35 5.31 3.53; F18 -1.07 3.88 4.59; F19 -2.86 3.18 3.55; Ir(s) -0.31 0.45 -0.79; Ir(s) 2.15 -0.46 0.11; Ir(s) -0.88 3.13 -0.72; Ir(s) 1.00 4.89 0.14; Ir(s) 1.56 2.21 0.02"}}, "notes": ["Ir(hfac)(CO)2* is bound differently on the clean face (Ir to 5 Ir; C to 1 Ir (×4); O to 1 Ir), so the two faces' values are of unlike states."], "doubts": ["Some of these results are doubtful; see the notes after them."], "notes_on_the_results": {"doubts": ["In rev-vdW-DF2 1 of 4 starts of Ir(hfac)(CO)2* on the clean face didn't stay as they were. The lowest of those became Ir(hfac)(CO)* + CO*, 0.40 eV below the given state, which may be short-lived."]}, "run_times": ["a search for a fragment's layers with the learned potential PET-MAD (163 atoms): 7,019 s on 16 vCPUs (AMD EPYC).", "anneals by molecular dynamics, and relaxations with a learned potential, and not DFT (124 atoms): 29 s on one shared H100.", "relaxations with a learned potential, and not DFT (124 atoms): 1 s on one shared H100.", "rev-vdW-DF2 relaxation of a slab in our DFT code, 4 runs (124 atoms): 175 to 586 s each on 16 vCPUs (AMD EPYC, Intel Xeon).", "rev-vdW-DF2 single point on a slab in our DFT code, with a search for lower electronic states, 4 runs (124 to 143 atoms): 97 to 670 s each on 16 vCPUs (AMD EPYC, Intel Xeon).", "a search for a fragment's poses with the learned potential PET-MAD (143 atoms): 2,966 s on 16 vCPUs (AMD EPYC).", "a search for a step's saddles with the learned potential PET-MAD (143 atoms): 3,956 s on 16 vCPUs (AMD EPYC).", "rev-vdW-DF2 search for a saddle and its ends in our DFT code, with the learned potential PET-MAD choosing the steps (143 atoms): 7,656 s on 16 vCPUs (Intel Xeon).", "r²SCAN+rVV10 single point on a slab in our DFT code, with a search for lower electronic states, 2 runs (124 to 143 atoms): 391 to 556 s each on 16 vCPUs (AMD EPYC, Intel Xeon).", "optB88-vdW single point on a slab in our DFT code, with a search for lower electronic states, 2 runs (124 to 143 atoms): 88 to 248 s each on 16 vCPUs (AMD EPYC, Intel Xeon).", "RPBE single point on a slab in our DFT code, with a search for lower electronic states, 2 runs (124 to 143 atoms): 227 to 238 s each on 16 vCPUs (Intel Xeon).", "rev-vdW-DF2 force constants of an adsorbate by finite differences in our DFT code, 4 runs (143 atoms): 998 to 3,693 s each on 16 vCPUs (AMD EPYC, Intel Xeon)."]}